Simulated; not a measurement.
{"formula": "GdAgSi", "space_group": "P-62m", "property": "relaxed structure and formation energy", "method": {"name": "r²SCAN", "program": "dft", "known_error": "On alloys and other crystals with few anions or none in our tests, it missed measured formation enthalpies by 0.05 eV per atom and volumes by 1.5% on average. Its competing phases and elements may have used one too. Put on one zero, their energies agreed within 0.13 meV per atom in nine of ten, but about one magnetic run in fifty ended in another state."}, "notes": ["A learned potential took the relaxation's first steps, and DFT finished it. No distortion of lower symmetry was looked for, except any that an order of spins or orbitals brings, so the crystal may be unstable against one.", "The hull is built from a list of measured and predicted phases of these elements, in the same method. Most of those were relaxed by a learned potential and then loosely by DFT, which in a few left the potential's cell as it was.", "In our tests the cohesive energies of 22 transition metals missed by 0.4 eV per atom on average, and a compound carries its elements' errors in proportion.", "The states at the Fermi level are averaged over about 0.1 eV.", "A label such as Si1 counts that element's sites, in the structure's order.", "The formation energy is relative to ferromagnetic hcp Gd, fcc Ag and diamond Si.", "r²SCAN can choose the wrong magnetic order in a metal."], "caution": "Some of these results are doubtful; see the notes after them.", "structure": {"cell": {"a": 7.087, "c": 4.226}, "sites": [["Gd", "3f", 0.4173, 0, 0], ["Ag", "3g", 0.7512, 0, 0.5], ["Si", "1a", 0, 0, 0], ["Si", "2d", "1/3", "2/3", 0.5]], "relaxed_in": "r²SCAN", "before_relaxation": {"source": "a calculated one from the Materials Project", "space_group": "P-62m", "cell": {"a": 7.079, "c": 4.235}, "sites": [["Gd", "3f", 0.4176, 0, 0], ["Ag", "3g", 0.7512, 0, 0.5], ["Si", "1a", 0, 0, 0], ["Si", "2d", "1/3", "2/3", 0.5]]}}, "values": {"formation_energy_eV_per_atom": -0.587, "energy_above_hull_meV_per_atom": 0, "cohesive_energy_eV_per_atom": 4.44, "band_gap_eV": 0.0, "states_at_fermi_level_per_eV_per_atom": 0.1, "unenhanced_sommerfeld_coefficient_mJ_per_K2_per_mol_of_atoms": 0.24, "density_g_per_cm3": 7.95, "volume_Å3_per_atom": 20.43, "magnetic_order": "antiferromagnetic", "kind_of_order_is_decided_in_this_method": false, "net_moment_μB_per_formula_unit": 0.0, "dimensions_of_bonding": 3, "is_polar": false, "nearest_neighbours_Å": {"Ag–Si": 2.71, "Gd–Si": 2.96}, "neighbours": {"Gd": "5 Si (1 at 2.96 and 4 at 3.00 Å), 6 Ag (2 at 3.17 and 4 at 3.33 Å) and 4 Gd at 3.69 Å", "Ag": "4 Si (2 at 2.71 and 2 at 2.75 Å), 2 Ag at 3.05 Å and 6 Gd (2 at 3.17 and 4 at 3.33 Å)", "Si1": "6 Ag at 2.75 Å and 3 Gd at 2.96 Å", "Si2": "3 Ag at 2.71 Å and 6 Gd at 3.00 Å"}, "lowest_mixture_of_other_formulas": [{"formula": "GdSi", "space_group": "Cmcm", "share_of_atoms": 0.667, "formation_energy_eV_per_atom": -0.85, "structure_is_by_analogy": true}, {"formula": "Ag", "share_of_atoms": 0.333}], "energy_above_that_mixture_meV_per_atom": -20}, "measured": ["The measured magnetic order is antiferromagnetic, by magnetometry, on a polycrystal, at low temperature (Baran et al., Journal of Magnetism and Magnetic Materials, 2000).", "The measured Néel temperature is 13.4 K, by magnetometry, on a polycrystal (Baran et al., Journal of Magnetism and Magnetic Materials, 2000).", "A real order can be non-collinear, or repeat over a longer distance than any of the few arrangements that are calculated."], "notes_on_the_results": {"notes": ["The GdSi in the mixture lies 12 meV per atom below a measured form, which is in space group Pnma (COD 9007791).", "Learned potentials relaxed some other structures of this formula and put them higher, and DFT didn't calculate them, so one may still be lower. The nearest is in space group P6_3/mmc, and is estimated to lie about 30 meV per atom higher.", "The relaxed crystal is itself among the listed phases, one from the Materials Project, and the Materials Project or the COD lists a sample in its space group.", "The magnetic order is undecided, since the lowest states are too close to rank with confidence.", "It has no gap, as the valence and conduction bands overlap, by at least 0.28 eV."]}, "run_times": {"relaxation_and_ground_state": ["r²SCAN single point, 5 runs (9 atoms, spin-polarised): from 21 s (96 k-points) to 58 s (576 k-points) on 4 vCPUs (AMD EPYC), summing to 2.6 min.", "r²SCAN single point, 10 runs (spin-polarised): from 17 s (9 atoms, 324 k-points, light settings) to 63 s (18 atoms, 288 k-points) on 16 vCPUs (AMD EPYC), summing to 5.5 min.", "r²SCAN relaxation (9 atoms, 243 k-points, spin-polarised, 5 steps): 17 s on 16 vCPUs (AMD EPYC).", "r²SCAN single point with band energies, 2 runs (18 atoms, 288 k-points, spin-polarised): 75 s (bands at 30 k-points) and 2.5 min (bands at 182 k-points) on 16 vCPUs (AMD EPYC).", "Together these used 2.7 vCPU-hours."]}}